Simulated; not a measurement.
{"formula": "C11H9N3O4", "space_group": "P2_1/m", "property": "refractive index and optical absorption", "method": {"name": "r²SCAN+rVV10 by independent particles, moved to HSE06's gap, without excitons, local fields, phonons or spin–orbit coupling", "program": "dft", "known_error": "In our tests on 54 crystals with direct gaps over 1.2 eV, it missed the refractive index measured below the gap by 3% on average, while Abbe numbers were about a quarter too high, and absorption near the edge was often only half the measured."}, "notes": ["Local fields would lower the index and the absorption most for light polarised perpendicular to its chains.", "The onsets share the error of HSE06's gap. In our tests on 150 semiconductors to which it gave 1 to 4 eV, HSE06 missed the measured gap by 0.3 eV on average, and was up to about 1 eV too narrow in ionic ones.", "Coordinates of k are in the reciprocal axes of the conventional cell.", "The remaining notes are on the crystal's structure and ground state.", "The gap in r²SCAN+rVV10 is typically 20 to 30% too narrow, by our tests."], "structure": {"cell": {"a": 9.16, "b": 6.498, "c": 9.49, "beta": 117.5}, "sites": [["C", "2e", 0.0355, 0.25, 0.1592], ["C", "2e", 0.0838, 0.25, 0.028], ["C", "2e", 0.1101, 0.25, 0.4222], ["C", "2e", 0.4225, 0.25, 0.8333], ["C", "2e", 0.8704, 0.25, 0.1258], ["C", "2e", 0.8995, 0.25, 0.5233], ["C", "2e", 0.9447, 0.25, 0.3889], ["C", "4f", 0.4412, 0.5691, 0.2917], ["C", "4f", 0.4689, 0.0651, 0.7916], ["H", "2e", 0.2054, 0.25, 0.5442], ["H", "2e", 0.3488, 0.25, 0.8958], ["H", "2e", 0.6713, 0.25, 0.6063], ["H", "2e", 0.7742, 0.25, 0.004], ["H", "2e", 0.9879, 0.25, 0.7926], ["H", "4f", 0.3965, 0.067, 0.3251], ["H", "4f", 0.4315, 0.5809, 0.8189], ["O", "2e", 0.0206, 0.25, 0.6612], ["O", "2e", 0.2273, 0.25, 0.054], ["O", "2e", 0.7501, 0.25, 0.4886], ["O", "2e", 0.9555, 0.25, 0.8871], ["N", "2e", 0.1562, 0.25, 0.3084], ["N", "2e", 0.6, 0.25, 0.6686], ["N", "2e", 0.8247, 0.25, 0.2397]], "relaxed_in": "r²SCAN+rVV10", "starting_structure": "a measured one from the Crystallography Open Database"}, "values": {"refractive_index_at_long_wavelengths": 1.76, "electronic_permittivity": 3.08, "refractive_index_at_589_nm": 1.8, "refractive_index_at_589_nm_by_polarisation": {"along b": 1.66, "at 56° from a": 1.76, "at 28° from c": 1.96}, "birefringence_at_long_wavelengths": 0.268, "birefringence_at_589_nm": 0.296, "abbe_number": 26, "onset_of_direct_absorption_at_1_per_μm_eV": 4.11, "onset_above_band_gap_eV": 0.19, "onset_of_direct_absorption_at_10_per_μm_eV": 5.03, "direct_absorption_at_589_nm_per_μm": 0, "efficiency_of_an_ideal_solar_cell_0.5_μm_thick_by_direct_absorption_percent": 0.0}, "ground_state": {"method": "r²SCAN+rVV10", "program": "dft", "energy_above_hull_meV_per_atom": 232, "magnetic_order": "none"}, "notes_on_the_results": {"notes": ["Every transition is moved up by 1.22 eV, which makes the least direct gap 4.07 eV, as in HSE06. The band gap in HSE06 is 3.92 eV, and without phonons nothing is absorbed between the two.", "The transition across r²SCAN+rVV10's least direct gap, at a point near k = (0.11, 0, 0.2), is forbidden or nearly so: its Kane energy 2|p|²/m is under 0.01 eV. The first transition at that point whose mean Kane energy is 1 eV or more lies 1.14 eV higher.", "Some polarisation reaches 1 per μm at 4.08 eV, and at 4.75 eV all of them do, a spread of 0.68 eV. The first polarisation lies along b and the last along b, 0° apart. In between, the strongest absorption falls back to 0.66 per μm, at 4.51 eV.", "Up to 11 eV, the mean ε₂, smoothed by 0.1 eV, has peaks of 4.3 at 5.3 eV, 3.3 at 6.2 eV, 4.9 at 6.9 eV and 3.2 at 7.8 eV.", "The remaining notes are on the crystal's structure and ground state.", "Its volume ends 6% smaller than in the measured structure from which it began. The calculation leaves out thermal and zero-point expansion."]}, "run_times": {"this_property": ["HSE06 single point with band energies (54 atoms, 24 k-points, bands at 7 k-points): 35 s on 32 vCPUs (AMD EPYC).", "r²SCAN+rVV10 single point with independent-particle optics (54 atoms, 36 k-points, 18-point k-mesh for the optics, 217 bands, k·p interpolation between the k-points): 31 s on 16 vCPUs (AMD EPYC).", "r²SCAN+rVV10 single point with independent-particle optics (54 atoms, 36 k-points, 1 k-point for the optics, 75 empty bands): 19 s on 16 vCPUs (AMD EPYC).", "Together these used 32 vCPU-minutes."]}}